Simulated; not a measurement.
{"formula": "BaCa(BO3)F", "space_group": "Cm", "property": "surface energy and band edges", "of": {"face": "(0 0 1)", "terminations": ["half a plane of O, with Ba2F2 at 1.19 Å beneath it as cut", "half a plane of O, with Ca at 0.78 Å beneath it as cut"]}, "method": {"name": "r²SCAN on a slab", "program": "dft"}, "notes": ["The cut leaves half of one plane on each side, and a face that ends in a whole plane can have very different values.", "The cut breaks 12.9 Ba–O (2.68 to 3.28 Å), 4.3 Ca–F (2.20 to 2.22 Å), 0.7 B–O (1.38 Å) and 0.7 Ca–O (2.36 Å) bonds per nm², for the two new faces together.", "The slab's two sides differ, so its energy and stress are their means, and any pair of numbers is in the order of the terminations.", "The slab is bare and stoichiometric. A learned potential (PET-OMat) chose its cut.", "The remaining notes are on the crystal's structure and ground state.", "The gap in r²SCAN is typically 20 to 30% too narrow, by our tests."], "caution": "Some of these results are doubtful; see the notes after them.", "values": {"mean_surface_energy_J_per_m2": null, "ionisation_energy_eV": null, "electron_affinity_eV": null}, "structure": {"cell": {"a": 8.765, "b": 15.895, "c": 4.416, "beta": 90.7}, "sites": [["Ba", "2a", 0, 0, 0], ["Ba", "4b", 0.0787, 0.3493, 0.9376], ["Ca", "2a", 0.3355, 0, 0.4915], ["Ca", "4b", 0.4087, 0.3056, 0.438], ["B", "2a", 0.7094, 0, 0.4642], ["B", "4b", 0.2192, 0.1629, 0.4529], ["O", "2a", 0.5911, 0, 0.6681], ["O", "4b", 0.1203, 0.0951, 0.4675], ["O", "4b", 0.1611, 0.244, 0.4469], ["O", "4b", 0.2696, 0.4252, 0.3634], ["O", "4b", 0.3756, 0.1508, 0.445], ["F", "2a", 0.3102, 0, 0.9904], ["F", "4b", 0.4001, 0.3069, 0.9365]], "relaxed_in": "r²SCAN", "starting_structure": "a calculated one from the Alexandria database", "slab": {"atoms": 210, "thickness_A": 22.1, "surface_cell": {"a": 9.08, "b": 15.36, "gamma": 87.7}}}, "ground_state": {"method": "r²SCAN", "program": "dft", "energy_above_hull_meV_per_atom": 7, "magnetic_order": "none"}, "notes_on_the_results": {"notes": ["As cut, the slab has an electric field inside, from a polar cut or from charge that passes between its sides, and it wasn't relaxed. Another termination of this face needn't have one. Such a field tilts a slab's levels, and makes its energy depend on its thickness. So its figures are unreliable, and none is given as a value."], "on_the_method": {"known_error": "None applies, since it gives no value."}}, "run_times": {"this_property": ["The learned potential PET-OMat, first guess at the structure, which DFT may not use (21 atoms): 11 s on 4 vCPUs (AMD EPYC).", "The learned potential PET-OMat, screening and relaxations of candidate slabs, 5 runs (at most 128 atoms): from 3.7 min (1 face) to 19 min (12 faces) on 16 vCPUs, summing to 38 min.", "r²SCAN single point, 26 runs: from 21 s (42 atoms, 36 k-points) to 21 min (210 atoms, 24 k-points, cell with vacuum) on 16 vCPUs, summing to 1.8 h.", "r²SCAN single point, 5 runs: from 33 s to 53 s (both of those: 21 atoms, 60 k-points) on 4 vCPUs (Intel Xeon), summing to 3.5 min.", "r²SCAN relaxation in a fixed cell, 4 runs (cell with vacuum): from 34 s (42 atoms, 8 k-points, 8 steps) to 5.2 min (210 atoms, 2 k-points, 8 steps) on 16 vCPUs, summing to 8.2 min.", "r²SCAN single point with band energies, 2 runs (cell with vacuum): 2.2 min (63 atoms, 15 k-points, bands at 35 k-points) and 16 min (210 atoms, 6 k-points, bands at 14 k-points) on 16 vCPUs (Intel Xeon).", "r²SCAN single point with band energies, 2 runs (21 atoms, bands at 1 k-point): 17 s (20 k-points) and 20 s (32 k-points) on 4 vCPUs (Intel Xeon).", "HSE06 single point with band energies (21 atoms, 20 k-points, bands at 1 k-point): 31 s on 16 vCPUs (Intel Xeon).", "HSE06 single point, 2 runs (cell with vacuum): 71 s (42 atoms, 6 k-points) and 2.6 min (126 atoms, 2 k-points) on 16 vCPUs.", "Together these used 48 vCPU-hours.", "These runs were for 8 cuts of its faces together."]}}